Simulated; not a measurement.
{"material": "amorphous SiO₂/largely crystalline HfO₂ with an oxide layer of In, at 3.6×10¹⁴ cations/cm²", "family": "thinner and thicker dipole layers between amorphous silica and largely crystalline hafnia", "design": {"dopant": "In", "codopant": null, "share": 50, "cations": 4}, "added_cations_1e14_per_cm2": {"In": 3.63}, "method": "Learned potentials made this structure. NEP89 quenched the two films, and PET-MAD relaxed them, and then, with every mass set to 25 u, melted the middle of the stack at 5000 K, held it at 3200 K for 4.5 ps, cooled it to 1400 K in 9 ps and then to 100 K, and relaxed it. r²SCAN at 500 eV (PAW, Γ point, dipole correction) then relaxed it for up to 12 steps, towards 0.12 eV/Å. Atoms tagged 0 stayed where the potentials put them, and those tagged 2 moved as one body. The undoped stacks' and crystalline oxides' values were calculated beforehand in the DFT code, with the same PAW files. A threshold shift is the vacuum step of a blank, which is the same stack with a layer of HfO₂, less this stack's. The blank's layer has as many cations as this one. What HSE06 adds to the blank is taken from a blank with eight. No cell was tested for whether bonds still join the silica to the hafnia.", "check_against_measurements": "At this dose the method failed its check. With La, Al and Y, mean shifts from the blank were 0.165 V off, where predicting no shift gives 0.166, though the three came out in the measured order. From the stack with no layer, which wasn't the check's zero, they were 0.05 V off. The measured values were interpolated or scaled from other doses, and the other elements and quantities are unchecked at this one. No measured shift was compared for In.", "limits": "There is no silicon channel, gate metal or fixed charge, and the layer was put at the interface by hand. The potentials have no explicit long-range electrostatics. PET-MAD's energies favour large dipoles more than r²SCAN's do, so it probably exaggerates differences between layers. The slab's free faces can set its gap. The melt's height is fixed by an assumed volume for each oxide, which the added thickness mostly repeats.", "note": "This is one small glass. Its step scatters from glass to glass by 0.6 to 1.2 V, depending on the layer, so only the mean of many is a prediction. A state's shares are as the DFT code divides it among the atoms, and another division would give other shares.", "zero_of_the_shifts": "The blank only adds HfO₂ to HfO₂, which should shift nothing, yet its vacuum step lies 0.21 ± 0.05 V from that of the stack with no layer, for an unknown cause. So the zero of these shifts is unsure by about that much, and those from the blank were mostly more negative than the measured ones. This layer's mean shift is negative from the blank and positive from the stack with no layer, so the calculation doesn't show which way it moves a threshold.", "threshold_shift_of_all_cells_V": {"mean": -0.152, "standard_error": 0.062, "cells": 127, "mean_from_the_stack_with_no_layer": 0.06}, "r2SCAN": {"vacuum_step_hafnia_less_silica_eV": -0.86, "slab_gap_eV": 2.266, "highest_filled_state_shares": {"O": 0.95, "Si": 0.01, "Hf": 0.04, "In": 0.0}, "lowest_empty_state_shares": {"O": 0.52, "Si": 0.06, "Hf": 0.01, "In": 0.42}, "threshold_shift_V": -0.329, "largest_force_left_eV_per_angstrom": 0.062, "dopants": {"In": {"effective_coordination_number": 4.17, "oxygen_bond_angstrom": 2.137, "share_of_its_oxygens_on_Si": 0.6, "share_of_its_oxygens_on_Hf": 0.53}}, "Si_O_Si_bridges": 41, "oxygens_on_one_Si": 14, "O_O_bonds": 0}, "structure_from_the_learned_potentials": {"cell_angstrom": [10.5, 10.5, 28.0], "elements": "O O Si O O O O O O O Si O O O Si Si O O Si Si O O Si Si O O Si O Si Si O Si Si Si Si Si O Si Si O Si O Si O O O O O Si O O O O O O Si O O O O O O O Si O O Si O O O O O O Hf Hf Hf O O O Hf O O O O O Hf O O O Hf Hf Hf O O O Hf O O O O O Hf O O O O O O O Hf O O O O Hf O Hf O O Hf Hf O O O Hf O O O O O Hf O Hf Hf Hf Hf O Hf O O O Hf O Hf In O In In O O O In O O", "tags": "1010001011010010111101101000001110001111111110101111000010000010000101112211222121112211111212222121121221212212111112122111222222211112111222211111111111", "positions_angstrom": [[8.456, 8.812, 10.187], [10.096, 2.97, 6.224], [1.118, 9.653, 11.44], [10.276, 7.886, 8.348], [8.275, 9.634, 7.704], [0.673, 5.413, 7.466], [8.255, 4.575, 10.88], [6.567, 9.819, 5.559], [0.978, 6.26, 9.913], [2.882, 2.004, 11.239], [7.968, 6.648, 6.573], [3.814, 0.021, 14.597], [10.433, 0.871, 7.769], [6.603, 4.826, 8.566], [4.89, 9.473, 13.947], [10.237, 1.318, 6.214], [7.743, 5.054, 13.7], [1.047, 0.5, 12.356], [7.825, 0.425, 13.815], [4.071, 5.062, 11.29], [8.426, 7.992, 5.718], [5.591, 4.604, 10.984], [8.203, 3.629, 14.44], [3.906, 7.888, 8.124], [4.003, 6.665, 11.325], [9.047, 0.356, 5.59], [1.273, 0.52, 8.6], [5.052, 3.951, 6.744], [8.095, 9.594, 6.092], [8.754, 8.41, 8.656], [10.168, 5.902, 13.081], [3.898, 8.274, 11.228], [3.076, 2.71, 9.77], [2.573, 0.771, 6.06], [4.541, 2.48, 7.195], [5.128, 10.182, 6.225], [2.392, 8.741, 11.632], [1.505, 2.042, 12.127], [8.752, 8.848, 11.76], [8.078, 7.586, 12.524], [8.683, 6.41, 13.503], [4.808, 9.121, 12.293], [3.026, 3.8, 14.034], [3.108, 4.306, 10.16], [3.549, 4.612, 12.746], [2.347, 10.496, 7.496], [7.99, 2.143, 13.455], [4.578, 6.407, 7.975], [6.849, 4.159, 10.039], [0.158, 2.813, 11.443], [4.765, 8.065, 14.709], [7.013, 2.518, 10.104], [7.896, 7.128, 8.142], [5.435, 1.147, 6.906], [3.135, 2.264, 6.399], [9.962, 4.317, 7.187], [8.307, 10.352, 12.324], [4.354, 2.448, 8.801], [2.32, 7.533, 7.885], [6.473, 6.124, 6.216], [8.878, 5.3, 6.463], [1.109, 0.936, 5.379], [4.127, 8.548, 9.625], [0.96, 6.769, 8.36], [9.624, 3.639, 8.634], [4.681, 8.892, 7.11], [5.628, 5.337, 7.367], [1.79, 2.037, 9.033], [3.78, 10.468, 5.301], [10.356, 8.791, 12.013], [1.884, 2.747, 13.507], [0.974, 10.092, 9.878], [5.803, 5.635, 20.689], [7.058, 2.133, 22.27], [8.464, 3.8, 17.45], [5.782, 2.198, 18.645], [8.526, 5.637, 20.875], [5.804, 2.133, 20.688], [5.766, 0.384, 22.645], [0.381, 5.531, 14.995], [5.764, 7.39, 22.644], [9.887, 0.259, 18.918], [1.483, 9.867, 16.324], [9.823, 8.94, 17.062], [0.511, 3.885, 22.637], [9.642, 7.385, 21.163], [2.081, 2.198, 16.69], [9.778, 7.278, 19.032], [4.53, 3.898, 18.91], [3.205, 0.46, 16.463], [8.784, 0.341, 17.18], [7.06, 9.132, 22.27], [7.471, 5.677, 17.102], [3.278, 2.136, 20.884], [5.806, 9.13, 20.687], [9.64, 3.885, 21.162], [0.512, 0.384, 22.637], [6.996, 7.368, 18.872], [8.528, 9.134, 20.876], [1.897, 4.126, 18.242], [7.42, 3.265, 15.762], [4.39, 7.388, 21.175], [7.32, 9.317, 17.373], [8.207, 7.383, 22.693], [2.952, 3.885, 22.697], [4.562, 7.333, 19.092], [5.764, 3.887, 22.645], [9.076, 7.179, 14.949], [8.205, 3.885, 22.689], [1.803, 9.134, 22.27], [1.5, 7.291, 15.121], [0.51, 7.385, 22.637], [7.484, 1.618, 17.862], [9.908, 3.914, 19.02], [5.814, 5.676, 18.499], [4.566, 1.969, 17.1], [0.876, 2.227, 18.366], [0.554, 5.629, 20.681], [10.105, 5.573, 16.918], [1.804, 5.633, 22.269], [7.059, 5.635, 22.27], [1.79, 7.411, 18.066], [5.012, 0.359, 19.139], [7.017, 3.928, 18.797], [9.641, 0.386, 21.164], [3.276, 9.138, 20.884], [2.952, 0.386, 22.699], [3.276, 5.637, 20.883], [0.551, 2.133, 20.682], [8.207, 0.384, 22.692], [4.392, 0.386, 21.176], [9.854, 2.142, 17.07], [8.418, 7.418, 17.508], [0.917, 9.272, 18.427], [5.626, 9.001, 18.567], [4.392, 3.887, 21.173], [4.165, 3.267, 14.982], [3.508, 3.734, 16.897], [4.355, 5.681, 16.95], [0.553, 9.13, 20.682], [8.524, 2.134, 20.876], [1.805, 2.134, 22.269], [2.95, 7.385, 22.698], [0.751, 5.742, 18.598], [8.566, 2.39, 11.364], [2.196, 4.716, 15.151], [3.402, 7.464, 16.214], [10.279, 4.709, 10.282], [1.998, 0.442, 18.582], [9.759, 3.828, 14.768], [4.123, 9.244, 17.192], [0.124, 8.84, 15.121], [8.906, 0.028, 14.975], [6.36, 10.335, 14.075]]}, "structure_after_r2SCAN": {"cell_angstrom": [10.5, 10.5, 28.0], "elements": "O O Si O O O O O O O Si O O O Si Si O O Si Si O O Si Si O O Si O Si Si O Si Si Si Si Si O Si Si O Si O Si O O O O O Si O O O O O O Si O O O O O O O Si O O Si O O O O O O Hf Hf Hf O O O Hf O O O O O Hf O O O Hf Hf Hf O O O Hf O O O O O Hf O O O O O O O Hf O O O O Hf O Hf O O Hf Hf O O O Hf O O O O O Hf O Hf Hf Hf Hf O Hf O O O Hf O Hf In O In In O O O In O O", "tags": "1010001011010010111101101000001110001111111110101111000010000010000101112211222121112211111212222121121221212212111112122111222222211112111222211111111111", "positions_angstrom": [[8.546, 8.76, 10.177], [10.096, 2.97, 6.224], [1.192, 9.634, 11.439], [10.276, 7.886, 8.348], [8.275, 9.634, 7.704], [0.673, 5.413, 7.466], [8.173, 4.422, 10.814], [6.567, 9.819, 5.559], [0.953, 6.264, 9.906], [2.876, 2.007, 11.214], [7.968, 6.648, 6.573], [3.946, -0.285, 14.306], [10.433, 0.871, 7.769], [6.603, 4.826, 8.566], [5.074, 9.24, 13.693], [10.237, 1.318, 6.214], [7.663, 4.898, 13.463], [1.144, 0.457, 12.38], [7.868, 0.372, 13.588], [4.037, 5.046, 11.16], [8.426, 7.992, 5.718], [5.516, 4.459, 10.914], [8.048, 3.452, 14.169], [3.906, 7.888, 8.124], [4.03, 6.64, 11.107], [9.047, 0.356, 5.59], [1.273, 0.52, 8.6], [5.052, 3.951, 6.744], [8.095, 9.594, 6.092], [8.754, 8.41, 8.656], [10.124, 5.477, 12.562], [3.946, 8.242, 11.116], [3.058, 2.704, 9.738], [2.573, 0.771, 6.06], [4.541, 2.48, 7.195], [5.128, 10.182, 6.225], [2.466, 8.717, 11.627], [1.447, 2.014, 12.026], [8.826, 8.764, 11.736], [8.178, 7.445, 12.404], [8.743, 6.116, 13.204], [4.993, 9.039, 12.039], [3.114, 3.689, 13.817], [3.033, 4.303, 10.07], [3.489, 4.692, 12.626], [2.347, 10.496, 7.496], [7.936, 2.045, 13.134], [4.578, 6.407, 7.975], [6.79, 4.053, 9.98], [0.106, 2.633, 11.269], [4.997, 7.751, 14.293], [6.935, 2.413, 9.9], [7.896, 7.128, 8.142], [5.435, 1.147, 6.906], [3.135, 2.264, 6.399], [9.962, 4.317, 7.187], [8.342, 10.292, 12.102], [4.354, 2.448, 8.801], [2.32, 7.533, 7.885], [6.473, 6.124, 6.216], [8.878, 5.3, 6.463], [1.109, 0.936, 5.379], [4.106, 8.628, 9.553], [0.96, 6.769, 8.36], [9.624, 3.639, 8.634], [4.681, 8.892, 7.11], [5.628, 5.337, 7.367], [1.785, 2.025, 9.007], [3.78, 10.468, 5.301], [10.444, 8.75, 12.089], [1.707, 2.95, 13.312], [0.978, 10.093, 9.894], [6.195, 5.229, 20.184], [7.45, 1.727, 21.765], [8.843, 3.378, 16.922], [6.182, 1.819, 18.143], [8.918, 5.231, 20.37], [6.195, 1.728, 20.183], [6.158, -0.022, 22.14], [0.567, 5.162, 14.56], [6.156, 6.984, 22.139], [10.296, -0.136, 18.42], [1.853, 9.452, 15.927], [10.184, 8.557, 16.485], [0.903, 3.48, 22.131], [10.034, 6.98, 20.658], [2.427, 1.809, 16.317], [10.231, 6.959, 18.52], [4.928, 3.505, 18.437], [3.569, 0.081, 16.243], [9.133, -0.054, 16.7], [7.452, 8.726, 21.765], [7.885, 5.286, 16.607], [3.67, 1.73, 20.379], [6.198, 8.724, 20.182], [10.032, 3.479, 20.657], [0.904, -0.021, 22.132], [7.409, 6.962, 18.375], [8.92, 8.728, 20.371], [2.292, 3.703, 17.907], [7.336, 2.926, 15.476], [4.782, 6.982, 20.669], [7.703, 8.918, 16.895], [8.599, 6.978, 22.188], [3.344, 3.48, 22.191], [4.968, 6.916, 18.592], [6.156, 3.482, 22.14], [9.402, 6.749, 14.591], [8.597, 3.48, 22.184], [2.194, 8.728, 21.765], [1.76, 6.852, 14.516], [0.902, 6.979, 22.132], [7.891, 1.237, 17.407], [10.276, 3.52, 18.509], [6.242, 5.273, 18.001], [4.943, 1.618, 16.605], [1.199, 1.807, 17.934], [0.946, 5.224, 20.175], [10.499, 5.247, 16.48], [2.196, 5.227, 21.764], [7.451, 5.23, 21.765], [2.196, 6.98, 17.502], [5.375, -0.031, 18.604], [7.42, 3.541, 18.315], [10.033, -0.02, 20.659], [3.667, 8.732, 20.379], [3.343, -0.02, 22.194], [3.668, 5.231, 20.378], [0.942, 1.727, 20.177], [8.599, -0.022, 22.186], [4.784, -0.02, 20.67], [10.233, 1.756, 16.575], [8.823, 7.023, 17.001], [1.255, 8.831, 17.932], [6.022, 8.59, 18.083], [4.784, 3.482, 20.668], [4.3, 2.941, 14.501], [3.854, 3.364, 16.528], [4.774, 5.267, 16.47], [0.944, 8.725, 20.177], [8.916, 1.729, 20.371], [2.196, 1.729, 21.763], [3.342, 6.98, 22.192], [1.166, 5.329, 18.122], [8.571, 2.193, 11.019], [2.42, 4.479, 15.1], [3.716, 7.028, 15.804], [10.22, 4.742, 10.377], [2.382, -0.006, 18.15], [9.597, 3.67, 14.62], [4.503, 8.801, 16.754], [0.593, 8.503, 14.596], [9.032, -0.027, 14.619], [6.486, 10.141, 13.898]]}, "run_times": ["melt and quench of 2 cells with the learned potential PET-MAD, 64 runs (154 atoms): 1,990 to 5,156 s each on 4 vCPUs (AMD EPYC, Intel Xeon).", "r²SCAN relaxation, 127 runs (154 atoms): 94 to 569 s each on 16 vCPUs (AMD EPYC, Intel Xeon).", "HSE06 single point, 4 runs (154 atoms): 332 to 412 s each on 16 vCPUs (AMD EPYC)."]}